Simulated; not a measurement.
{"material": "amorphous Sc₀.₆Ge₀.₄O₁.₇ on 4H-SiC", "family": "amorphous insulators on GaN and silicon carbide", "design": {"channel": "4H-SiC", "host": "Sc", "guest": "Ge", "share": 0.4, "nitrogen": 0}, "what": "one periodic stack of amorphous Sc₀.₆Ge₀.₄O₁.₇ and 4H-SiC(0001), with two interfaces", "formula": "Sc24C120Ge16H24O80Si120", "method": "Quenched from the melt with the learned potential PET-MAD, and partly relaxed in r²SCAN with the channel's inner planes held. The barriers use this stack's line-up, HSE06 edges for the channel, and dielectric-dependent PBE0 edges for the vibrating glass. The channel is two mirrored halves, whose backs are capped with hydrogen and face each other across a gap.", "check_against_measurements": {"summary": "Barriers for holes were compared with 18 photoemission values from three groups, mostly of simple oxides on GaN. A change of insulator within one group's values was 0.63 eV off, against 1.03 eV for predicting no change, but among the metal oxides alone it was hardly better than predicting no change. Barriers for electrons failed the same check (1.6 eV off, no better than no change), and oxynitrides, the interface's own dipole and the other properties are unchecked.", "properties": {"barrier for holes": {"bar": "missed, with an error in a change of 0.63 eV, where 0.5 was allowed and predicting no change gives 1.03", "least_change_taken_as_resolved": "0.65 eV"}}, "failed": {"barrier for electrons": "an error in a change of 1.63 eV, against a bar of 0.50 and 1.60 for predicting no change"}}, "known_limit": "Against 12 measured cases on GaN and SiC, ten of this method's conduction edges were within about 0.8 eV, as often high as low. MgO's was about 3 eV too low, and that of an oxide of Al and Ti 1.5 eV too high. So a change in the barrier for electrons between insulators was no better than predicting none.", "caveats": ["By our own rule, a cell is partly crystallised if its cations' strongest Bragg peak is over half a perfect crystal's. Glassy ones have 0.15 to 0.4 of it, and some lie between.", "The hybrid's gaps of these glasses can miss those of real films by about 2 eV either way. Silica's is 9.9 eV against a measured 8.9 (Afanas'ev and Stesmans, 2000), and MgO's barriers on GaN are 2.3 eV for holes and 0.1 for electrons, against a measured 1.2 and 2.8 (Supardan and colleagues, 2019)."], "quench_ps": 14.1, "partly_crystallised": false, "strongest_bragg_peak_of_the_cations": 0.263, "barriers_ev": {"electrons": 0.704, "holes": 2.207}, "r2scan_gap_at_one_k_point_ev": 2.661, "largest_force_left_ev_angstrom": 0.352, "structure_from_learned_potential": {"lattice_angstrom": [[9.228, 5.328, 0.0], [-9.228, 5.328, 0.0], [0.0, 0.0, 46.11]], "sites_fractional": [["Si", 0.9991, 0.5031, 0.595], ["Si", 0.1652, 0.8352, 0.5918], ["Si", 0.9979, 0.0014, 0.5937], ["Si", 0.1625, 0.3361, 0.5935], ["Si", 0.3331, 0.6708, 0.5951], ["Si", 0.3329, 0.1718, 0.5944], ["Si", 0.4935, 0.4966, 0.5947], ["Si", 0.6611, 0.8316, 0.5958], ["Si", 0.4972, 0.0062, 0.5956], ["Si", 0.6674, 0.3359, 0.5941], ["Si", 0.8319, 0.6672, 0.5939], ["Si", 0.8306, 0.1688, 0.5959], ["C", 0.1672, 0.6686, 0.5808], ["C", 0.3316, 0.0044, 0.5807], ["C", 0.1652, 0.1689, 0.5809], ["C", 0.3313, 0.5032, 0.5808], ["C", 0.4986, 0.8378, 0.5817], ["C", 0.499, 0.3348, 0.5805], ["C", 0.6624, 0.6652, 0.582], ["C", 0.8293, 0.9993, 0.5822], ["C", 0.6645, 0.1674, 0.5809], ["C", 0.8329, 0.5026, 0.5805], ["C", 0.9974, 0.8344, 0.5797], ["C", 0.9971, 0.3348, 0.5808], ["Si", 0.1669, 0.6664, 0.5397], ["Si", 0.3336, 0.0014, 0.5396], ["Si", 0.1665, 0.1669, 0.5397], ["Si", 0.333, 0.5009, 0.5398], ["Si", 0.5, 0.8345, 0.5403], ["Si", 0.4998, 0.3336, 0.5397], ["Si", 0.6657, 0.6661, 0.5402], ["Si", 0.8321, 0.9998, 0.5404], ["Si", 0.6663, 0.1665, 0.5401], ["Si", 0.8333, 0.5003, 0.5398], ["Si", 0.9993, 0.8333, 0.5392], ["Si", 0.9991, 0.3334, 0.54], ["C", 0.1667, 0.5, 0.5262], ["C", 0.3333, 0.8333, 0.5262], ["C", 0.1667, 1.0, 0.5262], ["C", 0.3333, 0.3333, 0.5262], ["C", 0.5, 0.6667, 0.5262], ["C", 0.5, 0.1667, 0.5262], ["C", 0.6667, 0.5, 0.5262], ["C", 0.8333, 0.8333, 0.5262], ["C", 0.6667, 1.0, 0.5262], ["C", 0.8333, 0.3333, 0.5262], ["C", 0.0, 0.6667, 0.5262], ["C", 0.0, 0.1667, 0.5262], ["Si", 0.1667, 0.5, 0.4851], ["Si", 0.3333, 0.8333, 0.4851], ["Si", 0.1667, 1.0, 0.4851], ["Si", 0.3333, 0.3333, 0.4851], ["Si", 0.5, 0.6667, 0.4851], ["Si", 0.5, 0.1667, 0.4851], ["Si", 0.6667, 0.5, 0.4851], ["Si", 0.8333, 0.8333, 0.4851], ["Si", 0.6667, 1.0, 0.4851], ["Si", 0.8333, 0.3333, 0.4851], ["Si", 0.0, 0.6667, 0.4851], ["Si", 0.0, 0.1667, 0.4851], ["C", 0.1667, 0.6667, 0.4714], ["C", 0.3333, 0.0, 0.4714], ["C", 0.1667, 0.1667, 0.4714], ["C", 0.3333, 0.5, 0.4714], ["C", 0.5, 0.8333, 0.4714], ["C", 0.5, 0.3333, 0.4714], ["C", 0.6667, 0.6667, 0.4714], ["C", 0.8333, 0.0, 0.4714], ["C", 0.6667, 0.1667, 0.4714], ["C", 0.8333, 0.5, 0.4714], ["C", 0.0, 0.8333, 0.4714], ["C", 0.0, 0.3333, 0.4714], ["Si", 0.1667, 0.6667, 0.4305], ["Si", 0.3333, 0.0, 0.4305], ["Si", 0.1667, 0.1667, 0.4305], ["Si", 0.3333, 0.5, 0.4305], ["Si", 0.5, 0.8333, 0.4305], ["Si", 0.5, 0.3333, 0.4305], ["Si", 0.6667, 0.6667, 0.4305], ["Si", 0.8333, 0.0, 0.4305], ["Si", 0.6667, 0.1667, 0.4305], ["Si", 0.8333, 0.5, 0.4305], ["Si", 0.0, 0.8333, 0.4305], ["Si", 0.0, 0.3333, 0.4305], ["C", 1.0, 0.5, 0.417], ["C", 0.1667, 0.8333, 0.417], ["C", 0.0, 0.0, 0.417], ["C", 0.1667, 0.3333, 0.417], ["C", 0.3333, 0.6667, 0.417], ["C", 0.3333, 0.1667, 0.417], ["C", 0.5, 0.5, 0.417], ["C", 0.6667, 0.8333, 0.417], ["C", 0.5, 1.0, 0.417], ["C", 0.6667, 0.3333, 0.417], ["C", 0.8333, 0.6667, 0.417], ["C", 0.8333, 0.1667, 0.417], ["Si", 1.0, 0.5, 0.3759], ["Si", 0.1667, 0.8333, 0.3759], ["Si", 0.0, 0.0, 0.3759], ["Si", 0.1667, 0.3333, 0.3759], ["Si", 0.3333, 0.6667, 0.3759], ["Si", 0.3333, 0.1667, 0.3759], ["Si", 0.5, 0.5, 0.3759], ["Si", 0.6667, 0.8333, 0.3759], ["Si", 0.5, 1.0, 0.3759], ["Si", 0.6667, 0.3333, 0.3759], ["Si", 0.8333, 0.6667, 0.3759], ["Si", 0.8333, 0.1667, 0.3759], ["C", 0.1667, 0.6667, 0.3622], ["C", 0.3333, 0.0, 0.3622], ["C", 0.1667, 0.1667, 0.3622], ["C", 0.3333, 0.5, 0.3622], ["C", 0.5, 0.8333, 0.3622], ["C", 0.5, 0.3333, 0.3622], ["C", 0.6667, 0.6667, 0.3622], ["C", 0.8333, 0.0, 0.3622], ["C", 0.6667, 0.1667, 0.3622], ["C", 0.8333, 0.5, 0.3622], ["C", 0.0, 0.8333, 0.3622], ["C", 0.0, 0.3333, 0.3622], ["H", 0.1667, 0.6667, 0.339], ["H", 0.3333, 0.0, 0.339], ["H", 0.1667, 0.1667, 0.339], ["H", 0.3333, 0.5, 0.339], ["H", 0.5, 0.8333, 0.339], ["H", 0.5, 0.3333, 0.339], ["H", 0.6667, 0.6667, 0.339], ["H", 0.8333, 0.0, 0.339], ["H", 0.6667, 0.1667, 0.339], ["H", 0.8333, 0.5, 0.339], ["H", 0.0, 0.8333, 0.339], ["H", 0.0, 0.3333, 0.339], ["Si", 0.9994, 0.4979, 0.9998], ["Si", 0.1663, 0.8349, 0.0], ["Si", 0.0032, 0.0043, 0.0001], ["Si", 0.1666, 0.334, 0.9988], ["Si", 0.3326, 0.6643, 0.9996], ["Si", 0.3334, 0.1698, 0.9997], ["Si", 0.501, 0.5013, 0.9995], ["Si", 0.6661, 0.8317, 0.0004], ["Si", 0.4994, 0.0004, 0.0013], ["Si", 0.6669, 0.3327, 0.9997], ["Si", 0.8334, 0.6696, 0.9996], ["Si", 0.8306, 0.1633, 0.9998], ["C", 0.1663, 0.6663, 0.0131], ["C", 0.3332, 0.0008, 0.0134], ["C", 0.1675, 0.1694, 0.0138], ["C", 0.3327, 0.4996, 0.0135], ["C", 0.4987, 0.8326, 0.0132], ["C", 0.5019, 0.3344, 0.0131], ["C", 0.6672, 0.6675, 0.014], ["C", 0.8331, 0.9997, 0.0133], ["C", 0.6666, 0.1662, 0.0138], ["C", 0.8333, 0.5004, 0.0128], ["C", 0.001, 0.836, 0.0135], ["C", 0.9972, 0.3307, 0.0128], ["Si", 0.1666, 0.6664, 0.0544], ["Si", 0.3331, 0.0001, 0.0546], ["Si", 0.1669, 0.1675, 0.0545], ["Si", 0.3331, 0.4998, 0.0543], ["Si", 0.4995, 0.8327, 0.0546], ["Si", 0.5004, 0.3337, 0.0543], ["Si", 0.6668, 0.6668, 0.0546], ["Si", 0.8335, 0.0001, 0.0545], ["Si", 0.6669, 0.1668, 0.0548], ["Si", 0.8332, 0.5001, 0.0542], ["Si", 0.0002, 0.8339, 0.0545], ["Si", 0.9994, 0.3327, 0.0542], ["C", 0.1667, 0.5, 0.0681], ["C", 0.3333, 0.8333, 0.0681], ["C", 0.1667, 1.0, 0.0681], ["C", 0.3333, 0.3333, 0.0681], ["C", 0.5, 0.6667, 0.0681], ["C", 0.5, 0.1667, 0.0681], ["C", 0.6667, 0.5, 0.0681], ["C", 0.8333, 0.8333, 0.0681], ["C", 0.6667, 1.0, 0.0681], ["C", 0.8333, 0.3333, 0.0681], ["C", 0.0, 0.6667, 0.0681], ["C", 0.0, 0.1667, 0.0681], ["Si", 0.1667, 0.5, 0.1092], ["Si", 0.3333, 0.8333, 0.1092], ["Si", 0.1667, 1.0, 0.1092], ["Si", 0.3333, 0.3333, 0.1092], ["Si", 0.5, 0.6667, 0.1092], ["Si", 0.5, 0.1667, 0.1092], ["Si", 0.6667, 0.5, 0.1092], ["Si", 0.8333, 0.8333, 0.1092], ["Si", 0.6667, 1.0, 0.1092], ["Si", 0.8333, 0.3333, 0.1092], ["Si", 0.0, 0.6667, 0.1092], ["Si", 0.0, 0.1667, 0.1092], ["C", 0.1667, 0.6667, 0.1229], ["C", 0.3333, 0.0, 0.1229], ["C", 0.1667, 0.1667, 0.1229], ["C", 0.3333, 0.5, 0.1229], ["C", 0.5, 0.8333, 0.1229], ["C", 0.5, 0.3333, 0.1229], ["C", 0.6667, 0.6667, 0.1229], ["C", 0.8333, 0.0, 0.1229], ["C", 0.6667, 0.1667, 0.1229], ["C", 0.8333, 0.5, 0.1229], ["C", 0.0, 0.8333, 0.1229], ["C", 0.0, 0.3333, 0.1229], ["Si", 0.1667, 0.6667, 0.1638], ["Si", 0.3333, 0.0, 0.1638], ["Si", 0.1667, 0.1667, 0.1638], ["Si", 0.3333, 0.5, 0.1638], ["Si", 0.5, 0.8333, 0.1638], ["Si", 0.5, 0.3333, 0.1638], ["Si", 0.6667, 0.6667, 0.1638], ["Si", 0.8333, 0.0, 0.1638], ["Si", 0.6667, 0.1667, 0.1638], ["Si", 0.8333, 0.5, 0.1638], ["Si", 0.0, 0.8333, 0.1638], ["Si", 0.0, 0.3333, 0.1638], ["C", 1.0, 0.5, 0.1774], ["C", 0.1667, 0.8333, 0.1774], ["C", 0.0, 0.0, 0.1774], ["C", 0.1667, 0.3333, 0.1774], ["C", 0.3333, 0.6667, 0.1774], ["C", 0.3333, 0.1667, 0.1774], ["C", 0.5, 0.5, 0.1774], ["C", 0.6667, 0.8333, 0.1774], ["C", 0.5, 1.0, 0.1774], ["C", 0.6667, 0.3333, 0.1774], ["C", 0.8333, 0.6667, 0.1774], ["C", 0.8333, 0.1667, 0.1774], ["Si", 1.0, 0.5, 0.2184], ["Si", 0.1667, 0.8333, 0.2184], ["Si", 0.0, 0.0, 0.2184], ["Si", 0.1667, 0.3333, 0.2184], ["Si", 0.3333, 0.6667, 0.2184], ["Si", 0.3333, 0.1667, 0.2184], ["Si", 0.5, 0.5, 0.2184], ["Si", 0.6667, 0.8333, 0.2184], ["Si", 0.5, 1.0, 0.2184], ["Si", 0.6667, 0.3333, 0.2184], ["Si", 0.8333, 0.6667, 0.2184], ["Si", 0.8333, 0.1667, 0.2184], ["C", 0.1667, 0.6667, 0.2321], ["C", 0.3333, 0.0, 0.2321], ["C", 0.1667, 0.1667, 0.2321], ["C", 0.3333, 0.5, 0.2321], ["C", 0.5, 0.8333, 0.2321], ["C", 0.5, 0.3333, 0.2321], ["C", 0.6667, 0.6667, 0.2321], ["C", 0.8333, 0.0, 0.2321], ["C", 0.6667, 0.1667, 0.2321], ["C", 0.8333, 0.5, 0.2321], ["C", 0.0, 0.8333, 0.2321], ["C", 0.0, 0.3333, 0.2321], ["H", 0.1667, 0.6667, 0.2553], ["H", 0.3333, 0.0, 0.2553], ["H", 0.1667, 0.1667, 0.2553], ["H", 0.3333, 0.5, 0.2553], ["H", 0.5, 0.8333, 0.2553], ["H", 0.5, 0.3333, 0.2553], ["H", 0.6667, 0.6667, 0.2553], ["H", 0.8333, 0.0, 0.2553], ["H", 0.6667, 0.1667, 0.2553], ["H", 0.8333, 0.5, 0.2553], ["H", 0.0, 0.8333, 0.2553], ["H", 0.0, 0.3333, 0.2553], ["O", 0.8463, 0.6824, 0.63], ["O", 0.7156, 0.3023, 0.6844], ["O", 0.2305, 0.8426, 0.8675], ["O", 0.9859, 0.6584, 0.8377], ["O", 0.807, 0.1437, 0.9627], ["O", 0.156, 0.0494, 0.8481], ["Ge", 0.4951, 0.7311, 0.6548], ["O", 0.4548, 0.1758, 0.8449], ["O", 0.9285, 0.5793, 0.7135], ["O", 0.0055, 0.0167, 0.9644], ["Ge", 0.2295, 0.3767, 0.8855], ["O", 0.5645, 0.9725, 0.8645], ["Sc", 0.1375, 0.861, 0.8316], ["O", 0.0875, 0.4144, 0.8934], ["O", 0.6535, 0.2281, 0.7972], ["Ge", 0.7702, 0.9308, 0.8221], ["Ge", 0.0881, 0.7304, 0.7246], ["O", 0.6459, 0.8136, 0.6315], ["Ge", 0.7373, 0.1098, 0.8775], ["Sc", 0.6923, 0.1197, 0.7643], ["Sc", 0.1046, 0.6247, 0.8748], ["O", 0.8281, 0.8819, 0.7508], ["O", 0.3577, 0.5094, 0.9094], ["O", 0.2122, 0.1744, 0.7385], ["O", 0.7617, 0.2671, 0.8589], ["O", 0.0005, 0.5082, 0.6297], ["O", 0.1668, 0.3351, 0.6293], ["O", 0.2401, 0.7649, 0.7032], ["O", 0.1946, 0.9688, 0.7898], ["Sc", 0.4044, 0.0241, 0.8771], ["O", 0.4781, 0.809, 0.9134], ["O", 0.0061, 0.5003, 0.9637], ["O", 0.6689, 0.3346, 0.6291], ["O", 0.8419, 0.0684, 0.9014], ["O", 0.6406, 0.7656, 0.8386], ["O", 0.9001, 0.8859, 0.8077], ["Sc", 0.8319, 0.956, 0.9377], ["Ge", 0.5699, 0.6104, 0.7077], ["Ge", 0.7473, 0.4335, 0.7113], ["O", 0.0932, 0.895, 0.7331], ["O", 0.3262, 0.1697, 0.965], ["O", 0.0141, 0.3685, 0.6893], ["Ge", 0.7972, 0.9365, 0.7171], ["O", 0.5075, 0.0089, 0.9645], ["Sc", 0.6128, 0.7293, 0.774], ["O", 0.3356, 0.6659, 0.9632], ["O", 0.9839, 0.9153, 0.9135], ["O", 0.1555, 0.708, 0.7586], ["Sc", 0.9921, 0.6586, 0.9423], ["Sc", 0.2741, 0.6093, 0.814], ["O", 0.6508, 0.5091, 0.6949], ["Ge", 0.6396, 0.2704, 0.8337], ["Sc", 0.5345, 0.1919, 0.6575], ["Sc", 0.3396, 0.8448, 0.9358], ["O", 0.9698, 0.0641, 0.7037], ["O", 0.6962, 0.741, 0.9105], ["Ge", 0.6602, 0.1625, 0.947], ["Ge", 0.8514, 0.7457, 0.8967], ["O", 0.918, 0.2225, 0.7568], ["O", 0.2964, 0.6366, 0.8579], ["Ge", 0.3332, 0.3431, 0.7549], ["Sc", 0.5146, 0.6563, 0.9373], ["O", 0.1076, 0.1825, 0.7944], ["Ge", 0.9973, 0.8353, 0.6438], ["Sc", 0.1784, 0.0562, 0.7004], ["Sc", 0.1646, 0.4866, 0.9362], ["Sc", 0.003, 0.0409, 0.8739], ["Sc", 0.6264, 0.4098, 0.7793], ["O", 0.5001, 0.4675, 0.7396], ["O", 0.1681, 0.1996, 0.901], ["O", 0.6714, 0.4451, 0.8269], ["O", 0.2041, 0.4045, 0.7529], ["O", 0.2525, 0.2723, 0.6827], ["O", 0.8446, 0.6769, 0.9646], ["O", 0.2757, 0.3631, 0.8501], ["O", 0.6422, 0.1504, 0.9098], ["O", 0.1597, 0.3431, 0.9638], ["O", 0.8314, 0.1771, 0.6307], ["Ge", 0.3099, 0.3337, 0.6477], ["O", 0.6722, 0.3158, 0.9637], ["O", 0.4774, 0.0157, 0.631], ["O", 0.4436, 0.5835, 0.679], ["O", 0.4062, 0.3113, 0.7866], ["O", 0.717, 0.7864, 0.6935], ["O", 0.0717, 0.8604, 0.6774], ["O", 0.7178, 0.6198, 0.7846], ["O", 0.6843, 0.9563, 0.7917], ["O", 0.3608, 0.0595, 0.6831], ["O", 0.4812, 0.86, 0.6762], ["O", 0.9025, 0.6168, 0.9016], ["Sc", 0.891, 0.3459, 0.6567], ["O", 0.3234, 0.0096, 0.9162], ["Sc", 0.1913, 0.0749, 0.9339], ["Sc", 0.4588, 0.8512, 0.7201], ["O", 0.3424, 0.1934, 0.631], ["O", 0.5202, 0.7125, 0.7333], ["O", 0.1662, 0.8342, 0.964], ["O", 0.6655, 0.8322, 0.9647], ["O", 0.8856, 0.8176, 0.8621], ["Sc", 0.0328, 0.9874, 0.7687], ["Ge", 0.0632, 0.3121, 0.7812], ["Ge", 0.2805, 0.8735, 0.776], ["O", 0.003, 0.9909, 0.6296], ["O", 0.156, 0.836, 0.6277], ["O", 0.4275, 0.6177, 0.792], ["O", 0.0785, 0.4373, 0.8058], ["O", 0.1635, 0.6692, 0.9183], ["O", 0.5059, 0.5145, 0.9649], ["Sc", 0.8013, 0.6644, 0.8263], ["O", 0.4694, 0.4812, 0.6306], ["O", 0.4429, 0.9629, 0.7559], ["Sc", 0.2948, 0.8692, 0.6638], ["O", 0.2907, 0.8096, 0.8103], ["Sc", 0.4964, 0.7554, 0.8722], ["Sc", 0.2826, 0.2196, 0.8243], ["Sc", 0.0742, 0.2776, 0.7143], ["O", 0.3413, 0.6844, 0.6313], ["O", 0.68, 0.0095, 0.725], ["O", 0.8541, 0.0739, 0.8475], ["O", 0.6962, 0.3418, 0.7446]]}, "structure_after_r2scan": {"lattice_angstrom": [[9.228, 5.328, 0.0], [-9.228, 5.328, 0.0], [0.0, 0.0, 46.11]], "sites_fractional": [["Si", 0.0016, 0.5022, 0.5954], ["Si", 0.1681, 0.8338, 0.5916], ["Si", 0.0004, 0.0001, 0.594], ["Si", 0.1634, 0.3331, 0.5939], ["Si", 0.3371, 0.6702, 0.5951], ["Si", 0.3316, 0.1676, 0.5935], ["Si", 0.4954, 0.495, 0.5942], ["Si", 0.667, 0.8324, 0.5941], ["Si", 0.4986, 0.0015, 0.5936], ["Si", 0.6631, 0.332, 0.5949], ["Si", 0.8369, 0.6683, 0.5953], ["Si", 0.8281, 0.1676, 0.5964], ["C", 0.1695, 0.667, 0.5809], ["C", 0.3329, 0.002, 0.58], ["C", 0.1648, 0.1675, 0.5804], ["C", 0.3316, 0.5011, 0.5812], ["C", 0.5013, 0.8346, 0.5807], ["C", 0.4984, 0.3328, 0.5801], ["C", 0.6661, 0.6638, 0.582], ["C", 0.8331, 0.0015, 0.5821], ["C", 0.6653, 0.1669, 0.5806], ["C", 0.8331, 0.5004, 0.5819], ["C", 0.9999, 0.8337, 0.5799], ["C", 0.9973, 0.3325, 0.5816], ["Si", 0.1674, 0.6661, 0.5398], ["Si", 0.3336, 0.001, 0.5393], ["Si", 0.1661, 0.1667, 0.5396], ["Si", 0.3328, 0.5004, 0.5399], ["Si", 0.5001, 0.8335, 0.5398], ["Si", 0.4999, 0.3332, 0.5396], ["Si", 0.6666, 0.6654, 0.5402], ["Si", 0.8332, 0.0008, 0.5403], ["Si", 0.6667, 0.1667, 0.5399], ["Si", 0.8331, 0.5, 0.5404], ["Si", 0.9995, 0.8331, 0.5394], ["Si", 0.9991, 0.3328, 0.5402], ["C", 0.1667, 0.5, 0.5262], ["C", 0.3333, 0.8333, 0.5262], ["C", 0.1667, 1.0, 0.5262], ["C", 0.3333, 0.3333, 0.5262], ["C", 0.5, 0.6667, 0.5262], ["C", 0.5, 0.1667, 0.5262], ["C", 0.6667, 0.5, 0.5262], ["C", 0.8333, 0.8333, 0.5262], ["C", 0.6667, 1.0, 0.5262], ["C", 0.8333, 0.3333, 0.5262], ["C", 0.0, 0.6667, 0.5262], ["C", 0.0, 0.1667, 0.5262], ["Si", 0.1667, 0.5, 0.4851], ["Si", 0.3333, 0.8333, 0.4851], ["Si", 0.1667, 1.0, 0.4851], ["Si", 0.3333, 0.3333, 0.4851], ["Si", 0.5, 0.6667, 0.4851], ["Si", 0.5, 0.1667, 0.4851], ["Si", 0.6667, 0.5, 0.4851], ["Si", 0.8333, 0.8333, 0.4851], ["Si", 0.6667, 1.0, 0.4851], ["Si", 0.8333, 0.3333, 0.4851], ["Si", 0.0, 0.6667, 0.4851], ["Si", 0.0, 0.1667, 0.4851], ["C", 0.1667, 0.6667, 0.4714], ["C", 0.3333, 0.0, 0.4714], ["C", 0.1667, 0.1667, 0.4714], ["C", 0.3333, 0.5, 0.4714], ["C", 0.5, 0.8333, 0.4714], ["C", 0.5, 0.3333, 0.4714], ["C", 0.6667, 0.6667, 0.4714], ["C", 0.8333, 0.0, 0.4714], ["C", 0.6667, 0.1667, 0.4714], ["C", 0.8333, 0.5, 0.4714], ["C", 0.0, 0.8333, 0.4714], ["C", 0.0, 0.3333, 0.4714], ["Si", 0.1667, 0.6667, 0.4305], ["Si", 0.3333, 0.0, 0.4305], ["Si", 0.1667, 0.1667, 0.4305], ["Si", 0.3333, 0.5, 0.4305], ["Si", 0.5, 0.8333, 0.4305], ["Si", 0.5, 0.3333, 0.4305], ["Si", 0.6667, 0.6667, 0.4305], ["Si", 0.8333, 0.0, 0.4305], ["Si", 0.6667, 0.1667, 0.4305], ["Si", 0.8333, 0.5, 0.4305], ["Si", 0.0, 0.8333, 0.4305], ["Si", 0.0, 0.3333, 0.4305], ["C", 1.0, 0.5, 0.417], ["C", 0.1667, 0.8333, 0.417], ["C", 0.0, 0.0, 0.417], ["C", 0.1667, 0.3333, 0.417], ["C", 0.3333, 0.6667, 0.417], ["C", 0.3333, 0.1667, 0.417], ["C", 0.5, 0.5, 0.417], ["C", 0.6667, 0.8333, 0.417], ["C", 0.5, 1.0, 0.417], ["C", 0.6667, 0.3333, 0.417], ["C", 0.8333, 0.6667, 0.417], ["C", 0.8333, 0.1667, 0.417], ["Si", 1.0, 0.5, 0.3759], ["Si", 0.1667, 0.8333, 0.3759], ["Si", 0.0, 0.0, 0.3759], ["Si", 0.1667, 0.3333, 0.3759], ["Si", 0.3333, 0.6667, 0.3759], ["Si", 0.3333, 0.1667, 0.3759], ["Si", 0.5, 0.5, 0.3759], ["Si", 0.6667, 0.8333, 0.3759], ["Si", 0.5, 1.0, 0.3759], ["Si", 0.6667, 0.3333, 0.3759], ["Si", 0.8333, 0.6667, 0.3759], ["Si", 0.8333, 0.1667, 0.3759], ["C", 0.1667, 0.6667, 0.3622], ["C", 0.3333, 0.0, 0.3622], ["C", 0.1667, 0.1667, 0.3622], ["C", 0.3333, 0.5, 0.3622], ["C", 0.5, 0.8333, 0.3622], ["C", 0.5, 0.3333, 0.3622], ["C", 0.6667, 0.6667, 0.3622], ["C", 0.8333, 0.0, 0.3622], ["C", 0.6667, 0.1667, 0.3622], ["C", 0.8333, 0.5, 0.3622], ["C", 0.0, 0.8333, 0.3622], ["C", 0.0, 0.3333, 0.3622], ["H", 0.1667, 0.6667, 0.339], ["H", 0.3333, 0.0, 0.339], ["H", 0.1667, 0.1667, 0.339], ["H", 0.3333, 0.5, 0.339], ["H", 0.5, 0.8333, 0.339], ["H", 0.5, 0.3333, 0.339], ["H", 0.6667, 0.6667, 0.339], ["H", 0.8333, 0.0, 0.339], ["H", 0.6667, 0.1667, 0.339], ["H", 0.8333, 0.5, 0.339], ["H", 0.0, 0.8333, 0.339], ["H", 0.0, 0.3333, 0.339], ["Si", 0.9991, 0.4969, 0.9998], ["Si", 0.165, 0.833, 0.9998], ["Si", 0.0022, 0.0023, 0.9999], ["Si", 0.1658, 0.332, 0.9992], ["Si", 0.332, 0.6628, 0.9996], ["Si", 0.3331, 0.1683, 0.9999], ["Si", 0.5012, 0.5008, 0.9998], ["Si", 0.6672, 0.8316, 0.0004], ["Si", 0.4985, 0.9994, 0.0014], ["Si", 0.6666, 0.333, 0.0005], ["Si", 0.8333, 0.6678, 0.9997], ["Si", 0.8302, 0.1628, 0.0], ["C", 0.1661, 0.6655, 0.013], ["C", 0.3321, 0.9992, 0.0134], ["C", 0.1667, 0.1675, 0.0137], ["C", 0.3323, 0.4984, 0.0135], ["C", 0.4988, 0.8317, 0.013], ["C", 0.501, 0.3336, 0.0133], ["C", 0.6676, 0.6669, 0.014], ["C", 0.8336, 0.9995, 0.0133], ["C", 0.666, 0.1654, 0.014], ["C", 0.8337, 0.4998, 0.0131], ["C", 0.0006, 0.8348, 0.0134], ["C", 0.997, 0.33, 0.013], ["Si", 0.1665, 0.6663, 0.0543], ["Si", 0.3327, 0.9996, 0.0545], ["Si", 0.1667, 0.167, 0.0544], ["Si", 0.333, 0.4996, 0.0543], ["Si", 0.4994, 0.8324, 0.0545], ["Si", 0.5001, 0.3336, 0.0544], ["Si", 0.667, 0.6667, 0.0546], ["Si", 0.8337, 1.0, 0.0545], ["Si", 0.6667, 0.1665, 0.0549], ["Si", 0.8333, 0.5, 0.0543], ["Si", 0.0002, 0.8338, 0.0544], ["Si", 0.9992, 0.3325, 0.0543], ["C", 0.1667, 0.5, 0.0681], ["C", 0.3333, 0.8333, 0.0681], ["C", 0.1667, 1.0, 0.0681], ["C", 0.3333, 0.3333, 0.0681], ["C", 0.5, 0.6667, 0.0681], ["C", 0.5, 0.1667, 0.0681], ["C", 0.6667, 0.5, 0.0681], ["C", 0.8333, 0.8333, 0.0681], ["C", 0.6667, 1.0, 0.0681], ["C", 0.8333, 0.3333, 0.0681], ["C", 0.0, 0.6667, 0.0681], ["C", 0.0, 0.1667, 0.0681], ["Si", 0.1667, 0.5, 0.1092], ["Si", 0.3333, 0.8333, 0.1092], ["Si", 0.1667, 1.0, 0.1092], ["Si", 0.3333, 0.3333, 0.1092], ["Si", 0.5, 0.6667, 0.1092], ["Si", 0.5, 0.1667, 0.1092], ["Si", 0.6667, 0.5, 0.1092], ["Si", 0.8333, 0.8333, 0.1092], ["Si", 0.6667, 1.0, 0.1092], ["Si", 0.8333, 0.3333, 0.1092], ["Si", 0.0, 0.6667, 0.1092], ["Si", 0.0, 0.1667, 0.1092], ["C", 0.1667, 0.6667, 0.1229], ["C", 0.3333, 0.0, 0.1229], ["C", 0.1667, 0.1667, 0.1229], ["C", 0.3333, 0.5, 0.1229], ["C", 0.5, 0.8333, 0.1229], ["C", 0.5, 0.3333, 0.1229], ["C", 0.6667, 0.6667, 0.1229], ["C", 0.8333, 0.0, 0.1229], ["C", 0.6667, 0.1667, 0.1229], ["C", 0.8333, 0.5, 0.1229], ["C", 0.0, 0.8333, 0.1229], ["C", 0.0, 0.3333, 0.1229], ["Si", 0.1667, 0.6667, 0.1638], ["Si", 0.3333, 0.0, 0.1638], ["Si", 0.1667, 0.1667, 0.1638], ["Si", 0.3333, 0.5, 0.1638], ["Si", 0.5, 0.8333, 0.1638], ["Si", 0.5, 0.3333, 0.1638], ["Si", 0.6667, 0.6667, 0.1638], ["Si", 0.8333, 0.0, 0.1638], ["Si", 0.6667, 0.1667, 0.1638], ["Si", 0.8333, 0.5, 0.1638], ["Si", 0.0, 0.8333, 0.1638], ["Si", 0.0, 0.3333, 0.1638], ["C", 1.0, 0.5, 0.1774], ["C", 0.1667, 0.8333, 0.1774], ["C", 0.0, 0.0, 0.1774], ["C", 0.1667, 0.3333, 0.1774], ["C", 0.3333, 0.6667, 0.1774], ["C", 0.3333, 0.1667, 0.1774], ["C", 0.5, 0.5, 0.1774], ["C", 0.6667, 0.8333, 0.1774], ["C", 0.5, 1.0, 0.1774], ["C", 0.6667, 0.3333, 0.1774], ["C", 0.8333, 0.6667, 0.1774], ["C", 0.8333, 0.1667, 0.1774], ["Si", 1.0, 0.5, 0.2184], ["Si", 0.1667, 0.8333, 0.2184], ["Si", 0.0, 0.0, 0.2184], ["Si", 0.1667, 0.3333, 0.2184], ["Si", 0.3333, 0.6667, 0.2184], ["Si", 0.3333, 0.1667, 0.2184], ["Si", 0.5, 0.5, 0.2184], ["Si", 0.6667, 0.8333, 0.2184], ["Si", 0.5, 1.0, 0.2184], ["Si", 0.6667, 0.3333, 0.2184], ["Si", 0.8333, 0.6667, 0.2184], ["Si", 0.8333, 0.1667, 0.2184], ["C", 0.1667, 0.6667, 0.2321], ["C", 0.3333, 0.0, 0.2321], ["C", 0.1667, 0.1667, 0.2321], ["C", 0.3333, 0.5, 0.2321], ["C", 0.5, 0.8333, 0.2321], ["C", 0.5, 0.3333, 0.2321], ["C", 0.6667, 0.6667, 0.2321], ["C", 0.8333, 0.0, 0.2321], ["C", 0.6667, 0.1667, 0.2321], ["C", 0.8333, 0.5, 0.2321], ["C", 0.0, 0.8333, 0.2321], ["C", 0.0, 0.3333, 0.2321], ["H", 0.1667, 0.6667, 0.2553], ["H", 0.3333, 0.0, 0.2553], ["H", 0.1667, 0.1667, 0.2553], ["H", 0.3333, 0.5, 0.2553], ["H", 0.5, 0.8333, 0.2553], ["H", 0.5, 0.3333, 0.2553], ["H", 0.6667, 0.6667, 0.2553], ["H", 0.8333, 0.0, 0.2553], ["H", 0.6667, 0.1667, 0.2553], ["H", 0.8333, 0.5, 0.2553], ["H", 0.0, 0.8333, 0.2553], ["H", 0.0, 0.3333, 0.2553], ["O", 0.8623, 0.6893, 0.6314], ["O", 0.7976, 0.3209, 0.6821], ["O", 0.3326, 0.8594, 0.8689], ["O", 0.0582, 0.6825, 0.8404], ["O", 0.8052, 0.1438, 0.963], ["O", 0.1834, 0.0268, 0.8468], ["Ge", 0.5198, 0.7448, 0.6527], ["O", 0.4972, 0.1857, 0.846], ["O", 0.9758, 0.5999, 0.7123], ["O", 0.0035, 0.0107, 0.964], ["Ge", 0.2487, 0.37, 0.8862], ["O", 0.6112, 0.0116, 0.8655], ["Sc", 0.2342, 0.8704, 0.8337], ["O", 0.0991, 0.4008, 0.8916], ["O", 0.6997, 0.2364, 0.7971], ["Ge", 0.7564, 0.9162, 0.822], ["Ge", 0.145, 0.7364, 0.723], ["O", 0.6669, 0.8237, 0.6296], ["Ge", 0.7928, 0.127, 0.8734], ["Sc", 0.7515, 0.1362, 0.7628], ["Sc", 0.1369, 0.6018, 0.8734], ["O", 0.9039, 0.903, 0.75], ["O", 0.3557, 0.4967, 0.913], ["O", 0.2793, 0.184, 0.7391], ["O", 0.8156, 0.2889, 0.8577], ["O", 0.0152, 0.5075, 0.6302], ["O", 0.1659, 0.3295, 0.6306], ["O", 0.2902, 0.7688, 0.7002], ["O", 0.2419, 0.952, 0.7899], ["Sc", 0.4667, 0.0671, 0.8844], ["O", 0.4878, 0.8202, 0.9166], ["O", 0.0072, 0.4986, 0.9636], ["O", 0.6471, 0.3201, 0.6297], ["O", 0.8736, 0.0839, 0.9012], ["O", 0.6015, 0.7814, 0.8394], ["O", 0.8519, 0.8364, 0.8072], ["Sc", 0.8341, 0.9555, 0.9369], ["Ge", 0.6513, 0.6424, 0.7015], ["Ge", 0.8058, 0.44, 0.7096], ["O", 0.1664, 0.9091, 0.7311], ["O", 0.3266, 0.1662, 0.9651], ["O", 0.0993, 0.4052, 0.6904], ["Ge", 0.8652, 0.9561, 0.7166], ["O", 0.5046, 0.0085, 0.9648], ["Sc", 0.7063, 0.7227, 0.7711], ["O", 0.3326, 0.661, 0.9632], ["O", 0.987, 0.9026, 0.9118], ["O", 0.2033, 0.7013, 0.7565], ["Sc", 0.9855, 0.6498, 0.9412], ["Sc", 0.381, 0.6191, 0.8161], ["O", 0.6989, 0.5106, 0.6945], ["Ge", 0.6806, 0.2791, 0.8334], ["Sc", 0.6218, 0.1715, 0.6565], ["Sc", 0.3333, 0.8394, 0.936], ["O", 0.035, 0.0912, 0.7043], ["O", 0.6989, 0.751, 0.9109], ["Ge", 0.6585, 0.1653, 0.9486], ["Ge", 0.8404, 0.7331, 0.8964], ["O", 0.9798, 0.2458, 0.758], ["O", 0.3157, 0.6124, 0.8589], ["Ge", 0.3994, 0.3507, 0.7579], ["Sc", 0.5174, 0.6574, 0.9381], ["O", 0.1559, 0.1779, 0.7939], ["Ge", 0.0164, 0.8437, 0.6451], ["Sc", 0.2476, 0.0773, 0.6988], ["Sc", 0.1652, 0.4781, 0.9368], ["Sc", 0.0256, 0.0204, 0.8721], ["Sc", 0.681, 0.4104, 0.7772], ["O", 0.5693, 0.4645, 0.7441], ["O", 0.1809, 0.1868, 0.8993], ["O", 0.72, 0.4565, 0.8273], ["O", 0.2707, 0.4111, 0.7544], ["O", 0.2963, 0.2868, 0.6827], ["O", 0.8455, 0.6726, 0.9647], ["O", 0.3169, 0.3567, 0.8525], ["O", 0.6478, 0.165, 0.9118], ["O", 0.1579, 0.3362, 0.9642], ["O", 0.8185, 0.1779, 0.6319], ["Ge", 0.3207, 0.3249, 0.6461], ["O", 0.6726, 0.3198, 0.9647], ["O", 0.4876, 0.0017, 0.6289], ["O", 0.5075, 0.6159, 0.6779], ["O", 0.453, 0.3024, 0.7902], ["O", 0.8065, 0.8129, 0.6908], ["O", 0.119, 0.8864, 0.6764], ["O", 0.8158, 0.6168, 0.7805], ["O", 0.7219, 0.9797, 0.7899], ["O", 0.4225, 0.0777, 0.6805], ["O", 0.5316, 0.8857, 0.6746], ["O", 0.8752, 0.5959, 0.9033], ["Sc", 0.978, 0.3521, 0.6567], ["O", 0.3232, 0.0051, 0.9162], ["Sc", 0.1906, 0.0655, 0.9349], ["Sc", 0.5169, 0.8516, 0.7183], ["O", 0.3239, 0.1767, 0.6293], ["O", 0.602, 0.7218, 0.7305], ["O", 0.1628, 0.8296, 0.9636], ["O", 0.6705, 0.8334, 0.9647], ["O", 0.8752, 0.7948, 0.8608], ["Sc", 0.1155, 0.0067, 0.7643], ["Ge", 0.126, 0.3213, 0.7823], ["Ge", 0.3314, 0.8618, 0.7745], ["O", 0.0083, 0.9908, 0.6299], ["O", 0.1669, 0.8361, 0.6274], ["O", 0.5232, 0.6142, 0.7909], ["O", 0.1741, 0.4537, 0.8074], ["O", 0.161, 0.659, 0.9164], ["O", 0.508, 0.5147, 0.9652], ["Sc", 0.8701, 0.6664, 0.8247], ["O", 0.4707, 0.4782, 0.6299], ["O", 0.486, 0.9555, 0.7526], ["Sc", 0.327, 0.883, 0.6614], ["O", 0.3581, 0.8002, 0.8078], ["Sc", 0.4903, 0.7914, 0.874], ["Sc", 0.3224, 0.2155, 0.8265], ["Sc", 0.1486, 0.3027, 0.7153], ["O", 0.3566, 0.6887, 0.6319], ["O", 0.7383, 0.0165, 0.7236], ["O", 0.8778, 0.0611, 0.8461], ["O", 0.7541, 0.3398, 0.7421]]}, "definitions": "The barrier for holes is the channel's valence edge less the insulator's, and that for electrons is the insulator's conduction edge less the channel's. By our own rule, the glass's valence edge passes over one filled level for every 20 anions, which in oxides usually puts it 0.2 to 0.7 eV under the highest, and with nitrogen can put it further. Its conduction edge passes over up to as many empty levels that are spread over fewer than ten atoms.", "run_times": ["r²SCAN and HSE06 on the channel's crystal (8 atoms): 8 s on 16 vCPUs (Intel Xeon).", "melt, quench and vibrations of the glass with PET-MAD, 6 runs (108 atoms): 960 to 2,098 s each on 4 vCPUs (AMD EPYC, Intel Xeon).", "r²SCAN relaxation of the glass in the DFT code, 6 runs (108 atoms): 182 to 1,294 s each on 16 vCPUs (Intel Xeon).", "levels of the glass in the DFT code, once with HSE06 and twice with dielectric-dependent PBE0, 6 runs (108 atoms): 480 to 925 s each on 16 vCPUs (Intel Xeon).", "melt and quench of the insulator on the channel with PET-MAD, 10 runs (288 atoms): 1,098 to 3,209 s each on 16 vCPUs (AMD EPYC).", "r²SCAN relaxation of the stack in the DFT code, 10 runs (384 atoms): 217 to 687 s each on 16 vCPUs (Intel Xeon)."]}